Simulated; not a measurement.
{"formula": "Ba2LaAlSe5", "space_group": "Cmc2_1", "property": "surface energy and band edges", "of": {"face": "(0 1 0)", "termination": "Se, with Se at 0.71 Å beneath it as cut"}, "method": {"name": "r²SCAN+rVV10 on a slab, with HSE06 for the band edges that are marked so", "program": "dft", "known_error": "In our tests on ten faces, ionisation energies were on average 0.4 eV off in HSE06 and 0.8 in r²SCAN, and up to 1.1 and 1.7 too low (MgO), and seven faces' affinities 0.3 and 0.4 eV off on average, and up to 0.9 and 1.2; the surface energy is untested."}, "notes": ["The band edges are the crystal's own, and leave out the face's states in the gap.", "The cut isn't flat, but goes round some atoms.", "The cut breaks 13.8 Ba–Se (3.27 to 3.82 Å) bonds per nm², for the two new faces together.", "The slab is bare and stoichiometric. A learned potential (PET-OMat) chose its cut and starting positions, from which r²SCAN+rVV10 relaxed it, with its middle held. A reconstruction may have been missed.", "The remaining notes are on the crystal's structure and ground state.", "The gap in r²SCAN+rVV10 is typically 20 to 30% too narrow, by our tests."], "values": {"surface_energy_J_per_m2": 0.57, "ionisation_energy_eV": 6.44, "electron_affinity_eV": 4.41, "ionisation_energy_hse06_eV": 6.73, "electron_affinity_hse06_eV": 4.29, "gap_at_face_eV": 1.21, "filled_surface_states_above_valence_top_eV": 0.82, "tensile_surface_stress_averaged_over_directions_N_per_m": -0.3, "outer_atoms_move_out_from_slab_middle_A": {"Se": -0.1}}, "structure": {"cell": {"a": 4.285, "b": 18.887, "c": 13.505}, "sites": [["Ba", "4a", 0, 0.117, 0], ["Ba", "4a", 0, 0.1254, 0.3498], ["La", "4a", 0, 0.1996, 0.654], ["Al", "4a", 0, 0.4462, 0.2682], ["Se", "4a", 0, 0.0327, 0.6739], ["Se", "4a", 0, 0.2972, 0.0055], ["Se", "4a", 0, 0.3218, 0.3133], ["Se", "4a", 0, 0.3515, 0.6737], ["Se", "4a", 0, 0.4953, 0.9201]], "relaxed_in": "r²SCAN+rVV10", "starting_structure": "a calculated one from the Alexandria database", "slab": {"atoms": 54, "thickness_A": 28.3, "surface_cell": {"a": 4.29, "b": 13.5, "gamma": 90.0}}}, "ground_state": {"method": "r²SCAN+rVV10", "program": "dft", "energy_above_hull_meV_per_atom": 26, "magnetic_order": "none"}, "notes_on_the_results": {"notes": ["Another cut of this face gives 0.59 J/m²."]}, "run_times": {"this_property": ["The learned potential PET-OMat, first guess at the structure, which DFT may not use (18 atoms): 9 s on 4 vCPUs (Intel Xeon).", "The learned potential PET-OMat, screening and relaxations of candidate slabs, 4 runs (at most 128 atoms): from 48 s (1 face) to 3.8 min (13 faces) on 16 vCPUs (Intel Xeon), summing to 8.1 min.", "r²SCAN+rVV10 relaxation in a fixed cell, 6 runs (cell with vacuum): from 49 s (54 atoms, 8 k-points, 4 steps) to 2.7 min (144 atoms, 2 k-points, 12 steps) on 16 vCPUs, summing to 11 min.", "r²SCAN+rVV10 single point, 19 runs: from 24 s (36 atoms, 10 k-points, cell with vacuum) to 19 min (72 atoms, 42 k-points, cell with vacuum) on 16 vCPUs, summing to 56 min.", "r²SCAN+rVV10 single point, 6 runs: from 33 s (36 atoms, 3 k-points, cell with vacuum) to 66 s (18 atoms, 48 k-points) on 4 vCPUs (Intel Xeon), summing to 5.2 min.", "r²SCAN+rVV10 single point with band energies, 3 runs (cell with vacuum): from 2.3 min (54 atoms, 10 k-points, bands at 21 k-points) to 22 min (144 atoms, 4 k-points, bands at 9 k-points) on 16 vCPUs (Intel Xeon), summing to 28 min.", "r²SCAN+rVV10 single point with band energies, 2 runs (18 atoms, 20 k-points, bands at 1 k-point): 32 to 35 s each on 4 vCPUs (Intel Xeon).", "HSE06 single point (18 atoms, 20 k-points): 25 s on 32 vCPUs (Intel Xeon).", "HSE06 single point, 3 runs (cell with vacuum): from 64 s (36 atoms, 3 k-points) to 4.3 min (90 atoms, 1 k-point) on 16 vCPUs (Intel Xeon), summing to 7.5 min.", "Together these used 30 vCPU-hours.", "These runs were for 7 cuts of its faces together."]}}